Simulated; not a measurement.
{"formula": "Ir3B2", "space_group": "Imma", "property": "surface energy and work function", "of": {"face": "(0 1 3)", "termination": "half a plane of Ir, with B at 0.45 Å beneath it as cut"}, "method": {"name": "r²SCAN on a slab", "program": "dft", "known_error": "In our r²SCAN tests, work functions were 0.2 eV too low on average and up to 0.7 (37 faces of 16 crystals), and five elements' mean surface energies within 21% of measurement; compounds' are untested."}, "notes": ["The surface stress is rough: in our test on one face of a metal, it went from 0.8 to 1.9 N/m with the mesh and the thickness.", "The cut leaves half of one plane on each side, and a face that ends in a whole plane can have very different values.", "The cut breaks 28.3 Ir–Ir (2.83 to 2.86 Å) and 22.0 Ir–B (2.06 to 2.32 Å) bonds per nm², for the two new faces together.", "The slab is bare and stoichiometric. A learned potential (PET-OMat) chose its cut and starting positions, from which r²SCAN relaxed it. A reconstruction may have been missed, and no other thickness was tried.", "The values leave out spin–orbit coupling."], "structure": {"cell": {"a": 2.83, "b": 5.715, "c": 14.48}, "sites": [["Ir", "4a", 0, 0, 0], ["Ir", "8h", 0, 0.0026, 0.3287], ["B", "4e", 0, 0.25, 0.4322], ["B", "4e", 0, 0.25, 0.8739]], "relaxed_in": "r²SCAN", "starting_structure": "a guess, made by putting other elements into another crystal's structure, and relaxing or resizing it with learned potentials", "slab": {"atoms": 60, "thickness_A": 11.1, "surface_cell": {"a": 2.83, "b": 22.44, "gamma": 90.0}}}, "values": {"surface_energy_J_per_m2": 2.38, "work_function_eV": 5.27, "tensile_surface_stress_averaged_over_directions_N_per_m": 3.5, "outer_atoms_move_out_from_slab_middle_A": {"Ir": {"least": -0.24, "greatest": -0.09}}}, "ground_state": {"method": "r²SCAN", "program": "dft", "energy_above_hull_meV_per_atom": 2, "magnetic_order": "none"}, "run_times": {"this_property": ["The learned potential PET-OMat, first guess at the structure, which DFT may not use (10 atoms): 12 s on 4 vCPUs (AMD EPYC).", "The learned potential PET-OMat, screening and relaxations of candidate slabs, 3 runs (at most 112 atoms): from 57 s (1 face) to 5.3 min (15 faces) on 16 vCPUs (AMD EPYC), summing to 8.0 min.", "r²SCAN relaxation in a fixed cell, 5 runs (cell with vacuum): from 14 s (20 atoms, 91 k-points, 4 steps) to 95 s (60 atoms, 35 k-points, 6 steps) on 16 vCPUs (AMD EPYC), summing to 5.4 min.", "r²SCAN single point, 9 runs: from 18 s (20 atoms, 200 k-points, cell with vacuum) to 1.9 min (60 atoms, 70 k-points, cell with vacuum) on 16 vCPUs (AMD EPYC), summing to 8.8 min.", "Together these used 5.9 vCPU-hours.", "These runs were for 5 cuts of its faces together."]}}